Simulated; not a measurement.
{"formula": "Mg4In4Sn5", "space_group": "I4/m", "property": "band gap", "method": {"name": "HSE06, without phonons or spin–orbit coupling", "program": "dft", "known_error": "In our tests HSE06 closed several narrow gaps, of up to 0.3 eV, and an optical one of 0.75 eV. A zero can also be false where the real crystal has a lower symmetry."}, "notes": ["The remaining notes are on the crystal's structure and ground state.", "r²SCAN puts grey tin, the reference for Sn, about 0.1 eV per atom too far below white tin, the metal (against the real difference in Mehl et al., arXiv:2010.07168). So a metal's formation energy can be about 0.1 eV too high for each Sn atom, as our fit to measured intermetallics also finds, with a wide scatter. That changes its energy above the hull only where elemental Sn is a competing phase."], "structure": {"cell": {"a": 11.868, "c": 4.547}, "sites": [["Mg", "8h", 0.1453, 0.2264, 0], ["In", "8h", 0.0862, 0.6123, 0], ["Sn", "2a", 0, 0, 0], ["Sn", "8h", 0.2988, 0.4479, 0]], "relaxed_in": "r²SCAN", "starting_structure": "a calculated one from the Alexandria database"}, "values": {"band_gap_eV": 0.0, "band_gap_with_spin_orbit_eV": null}, "ground_state": {"method": "r²SCAN", "program": "dft", "energy_above_hull_meV_per_atom": 120, "band_gap_eV": 0.0, "band_gap_with_spin_orbit_eV": 0.0, "magnetic_order": "none"}, "notes_on_the_results": {"notes": ["HSE06 with spin–orbit coupling wasn't run, since so plain a metal would have no gap with it either."]}, "run_times": {"this_property": ["HSE06 single point with band energies (13 atoms, 81 k-points, bands at 11 k-points): 46 s on 16 vCPUs (AMD EPYC)."]}}